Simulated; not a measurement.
{"property": "XPS core-level shifts at a defect", "host": "4H-SiC", "formula": "SiC", "space_group": "P6_3mc", "defect": "Si on a site of C next to a vacancy of C", "symbol": "Si_C–v_C(+2)", "charge": 2, "series": ["Core-level shifts of the host's atoms around native defects in 4H-SiC"], "method": "Every value is calculated by DFT, and not measured, in the plane-wave PAW program VASP 6.6.1. The cell has 160 sites, on a lattice from r²SCAN in our DFT code, with one mean-value k-point, a cutoff of 410 eV and the PAW files C and Si_GW. The start is the lowest state of this charge in an earlier search of many sites, shapes and spins, in r²SCAN and HSE06. Its relaxation is in the meta-GGA r²SCAN, as a closed shell. That state's bonds, charges and core levels are used to choose at most three atoms, within 5.5 Å of the defect. On that structure, r²SCAN, the screened hybrid HSE06 and the GGA PBEsol give each one's binding energy as the difference of two total energies (ΔSCF), without and with a whole core hole. Its electron leaves the cell, the valence electrons relax, and the atoms and the other core electrons are held. The hole has no spin, and there is no spin–orbit coupling. Such an energy holds a constant of the PAW file, so only its shift is given, from a reference in the same supercell. Our own code aligns each cell with the perfect one by its far atoms' core levels, and takes out the potential of a charged defect's images, as Kumagai and Oba's point charges (Phys. Rev. B 89, 195205) in the crystal's calculated static permittivity. Bader charges are from critic2, with the smooth valence density summed in the whole density's basins, so they can differ from all-electron ones. The warm-ups start from neutral atoms' density, which in a charged cell draws a harmless warning from VASP's mixer (BRMIX).", "definitions": "A positive shift is to a higher binding energy. It's that between two peaks of one sample, with one Fermi level, in the limit of few defects. A defect that moves the Fermi level also moves all the peaks together, which isn't counted. A charged defect's own potential is counted, with no screening by free carriers or by a nearby defect of the other sign. The initial-state part is from the Kohn–Sham core level in the ground state, and the screening part is the rest, which is negative where the electrons screen the hole better than at the reference. The final state is the one that an SCF with a closed shell reached, and there are no satellites, widths or intensities. Few atoms lie beside a dilute defect, so a shift doesn't show that its peak could be seen. A small v is a vacancy.", "lab_check": "This method missed its lab check, whose mark was a mean miss of 25%. On 36 shifts of a host's atom with one or two known bonds changed, r²SCAN's mean miss was 0.63 eV, or 56% of the measured shifts' mean size (59% in HSE06 and 52% in PBEsol). Of the 34 that were measured at 0.3 eV or more, it gave 33 the right sign and 1 almost no shift, but it gave the smaller shift of Si–H in silicon the wrong sign. All are lines of O, C, Si, Ge or As, so no metal's line was checked, and none was measured at a lone defect in a bulk crystal. They are of the same bond at a surface, at an interface or in a film, where its strain, screening and charge differ. Our shift was too large in 13 of the 14 where our defect was charged (mostly O–H), and too small in 15 of the 22 where it was neutral. On 6 shifts between two forms of a guest, mostly in heavily doped or implanted samples, r²SCAN's mean miss was 2.55 eV (89%), with every sign right. Most of that miss is from two shifts in SiO₂ between forms of opposite charge, which it made about 2.5 times too large.", "known_error": "In our tests in r²SCAN, a cell about twice as large moved 35 shifts at 16 charged defects by a mean 0.02 eV (1.5% of their mean size) and at most 0.08, and 12 shifts at 6 neutral ones by a mean 0.04 eV (6%) and at most 0.15, at a deep defect in silicon. A cutoff of 600 eV with harder PAW files for the light elements moved 20 shifts by a mean 0.01 eV (0.7%). Like atoms' core levels in the perfect cells differ by up to 0.04 eV, and mostly by under 0.01, so a shift of under 0.1 eV means little. Searching 61 defects again, with three times the random moves, found a lower state at 7 of their 183 stable charges (4%).", "notes": ["In r²SCAN 2.33 electrons lie in Bader basins with no nucleus, in the vacancy or in bonds, and no atom's charge counts them.", "In our tests on a few gas molecules, the frozen core of this PAW file for Si made Si 2p shifts about 10% larger than all-electron ΔSCF's in PySCF with bonds to F or Cl, and about 20% with bonds to O."], "lines": [{"line": "Si 2p", "atom": "Si1", "which": "part of the defect itself, on no site of Si's own or sharing one", "neighbours_in_r²SCAN": "4 Si at 2.15 to 2.20 Å", "Bader_charge_in_r²SCAN_e": 1.41, "against": "the mean line of Si's sites in the perfect crystal", "shift_eV": {"r²SCAN": -2.07, "HSE06": -2.02, "PBEsol": -1.79}, "agreement_between_methods": "The three methods agree on the sign. They span 0.28 eV, or 14% of their mean size.", "parts_in_r²SCAN_eV": {"initial_state": -1.65, "screening": -0.42}, "alignment_and_images_included_in_r²SCAN_eV": 0.66, "reference_sites_in_r²SCAN": [{"share": 0.5, "neighbours": "4 C at 1.88 to 1.89 Å", "Bader_charge_e": 2.74, "shift_from_the_mean_eV": -0.02}, {"share": 0.5, "neighbours": "4 C at 1.89 to 1.90 Å", "Bader_charge_e": 2.73, "shift_from_the_mean_eV": 0.02}]}, {"line": "C 1s", "atom": "C15", "which": "of the C at and around the defect, the one with the largest initial-state shift, which is on or near a site of its own, 3.1 Å from the nearest part of the defect", "neighbours_in_r²SCAN": "4 Si at 1.81 to 1.94 Å", "Bader_charge_in_r²SCAN_e": -2.71, "against": "the line of C on the same kind of site in the perfect crystal", "shift_eV": {"r²SCAN": 1.08, "HSE06": 1.1, "PBEsol": 1.04}, "shift_from_the_mean_line_of_all_its_sites_eV": {"r²SCAN": 1.05, "HSE06": 1.08, "PBEsol": 1.01}, "agreement_between_methods": "The three methods agree on the sign. They span 0.06 eV, or 6% of their mean size.", "parts_in_r²SCAN_eV": {"initial_state": 1.17, "screening": -0.09}, "alignment_and_images_included_in_r²SCAN_eV": 0.63, "reference_sites_in_r²SCAN": [{"is_this_atom's": true, "share": 0.5, "neighbours": "4 Si at 1.88 to 1.90 Å", "Bader_charge_e": -2.73, "shift_from_the_mean_eV": -0.03}, {"share": 0.5, "neighbours": "4 Si at 1.89 Å", "Bader_charge_e": -2.73, "shift_from_the_mean_eV": 0.03}]}, {"line": "Si 2p", "atom": "Si8", "which": "of the Si at and around the defect, the one with the largest positive initial-state shift, which is on or near a site of its own, 2.2 Å from the nearest part of the defect", "neighbours_in_r²SCAN": "3 C at 1.81 Å", "Bader_charge_in_r²SCAN_e": 2.52, "against": "the line of Si on the same kind of site in the perfect crystal", "shift_eV": {"r²SCAN": 1.29, "HSE06": 1.48, "PBEsol": 1.22}, "shift_from_the_mean_line_of_all_its_sites_eV": {"r²SCAN": 1.27, "HSE06": 1.46, "PBEsol": 1.2}, "agreement_between_methods": "The three methods agree on the sign. They span 0.26 eV, or 20% of their mean size.", "parts_in_r²SCAN_eV": {"initial_state": 1.61, "screening": -0.32}, "alignment_and_images_included_in_r²SCAN_eV": 0.64, "reference_sites_in_r²SCAN": [{"is_this_atom's": true, "share": 0.5, "neighbours": "4 C at 1.88 to 1.89 Å", "Bader_charge_e": 2.74, "shift_from_the_mean_eV": -0.02}, {"share": 0.5, "neighbours": "4 C at 1.89 to 1.90 Å", "Bader_charge_e": 2.73, "shift_from_the_mean_eV": 0.02}]}], "structure_in_r²SCAN": {"shape": "One Si lies on a 4-fold site of C, with 4 Si at 2.15 to 2.20 Å. A 4-fold site of C is empty, 2.92 Å from the Si. The empty site of C is of kind 2 of 2, which has 4 Si at 1.89 Å in the perfect crystal. The site of C that holds Si is of kind 2 of 2, which has 4 Si at 1.89 Å in the perfect crystal.", "largest_force_eV_per_Å": 0.03, "triplet_above_the_closed_shell_at_this_structure_and_k_point_eV": 1.55, "nearest_and_most_shifted_atoms": {"columns": "atom, x, y and z (Å from the defect's middle), Bader charge (e), and initial-state shift (eV; C 1s and Si 2p) from its own site in the perfect crystal, or for one of the defect's own atoms from its reference", "rows": ["Si1 0.728 1.263 -0.009 +1.41 -1.65", "Si2 -1.043 0.215 0.733 +0.88 +0.74", "Si3 -2.336 -2.106 0.697 +2.11 +1.13", "Si4 1.004 -2.248 0.726 +2.39 +1.47", "Si5 0.809 1.415 -2.156 +2.53 +0.19", "Si6 2.562 0.405 0.738 +2.47 +0.13", "Si7 0.782 3.339 0.720 +2.44 +0.11", "Si8 -0.720 -1.257 -2.229 +2.52 +1.61", "C9 -2.232 -3.863 0.008 -2.69 +0.99", "C10 0.807 -3.921 0.000 -2.70 +1.11", "C11 2.399 -1.319 0.000 -2.71 +1.07", "C12 -2.349 1.371 -0.004 -2.66 +0.98", "C13 -0.720 -3.049 -2.505 -2.72 +1.10", "C14 0.839 -0.410 -2.597 -2.73 +1.03", "C15 -2.279 -0.371 -2.510 -2.71 +1.17", "C16 0.814 -2.146 2.548 -2.70 +1.14"]}, "primitive_cell_Å": ["3.0779 0.0000 0.0000", "-1.5390 2.6655 0.0000", "0.0000 0.0000 10.0772"], "supercell_matrix": [[0, 4, 0], [2, -1, -1], [-5, -2, 0]], "nearest_image_Å": 12.3}, "run_times": ["r²SCAN relaxation in VASP, with core levels and a triplet's single point (159 atoms): 443 s on 16 vCPUs (AMD EPYC).", "r²SCAN relaxation of the perfect cell in VASP, with core levels and Bader charges (160 atoms): 369 s on 16 vCPUs (AMD EPYC).", "r²SCAN single point in VASP, and its Bader charges in critic2, 2 runs (159 to 160 atoms): 176 to 228 s each on 16 vCPUs (AMD EPYC).", "r²SCAN single points without a core hole and with each, in VASP, from a semilocal warm-up, 3 runs (159 to 160 atoms): 379 to 760 s each on 16 vCPUs (AMD EPYC).", "HSE06 single point without a core hole, in VASP, from a semilocal warm-up, 2 runs (159 to 160 atoms): 633 to 651 s each on 16 vCPUs (AMD EPYC).", "HSE06 single point with a core hole, in VASP, from a semilocal warm-up, 7 runs (159 to 160 atoms): 397 to 755 s each on 16 vCPUs (AMD EPYC).", "PBEsol single points without a core hole and with each, in VASP, from a semilocal warm-up, 3 runs (159 to 160 atoms): 191 to 302 s each on 16 vCPUs (AMD EPYC, Intel Xeon).", "PBEsol single point without a core hole, in VASP, from a semilocal warm-up (160 atoms): 72 s on 16 vCPUs (AMD EPYC)."]}